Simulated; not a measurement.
{"formula": "SrNbIr2Al", "space_group": "I-4m2", "property": "orbital make-up of the electronic states", "method": {"name": "r²SCAN, with Löwdin's projections of the states", "program": "our DFT code", "known_error": "In our tests on 61 crystals, our DFT code and VASP agreed within 0.05 eV on a centre and 1 point on a share nine times in ten, but another choice of orbitals often changes a share by 10 to 60% of itself, and typically moves a centre by 0.1 eV, or by 0.3 for an early metal's d and 0.7 for a metal's p."}, "notes": ["Our DFT code projects the states on free atoms' orbitals, made orthogonal by Löwdin's method, and our own script averages over energy, so counts and shares are approximate.", "A shell's centre is the mean energy of the middle 80% of its filled states, over all its element's atoms, and its marks are the means around their 10% and 90% points. Its count includes its share of the bonds, so a formally empty shell has one too.", "Energies are from the Fermi level, and states are counted down to −12 eV, or −17 for Nb 4d and Al 3p. A shell may have gaps between its marks, so its centre is a mean and needn't be a level. Weight in a distant band can pull a mark far out, and the centre too.", "Densities of states are of both spins, and are converged to about 5%, except beside narrow peaks and in dips. Those at the Fermi level are averaged over about 0.1 eV, so beside a steep edge they take in its tail.", "The rest of the states lies in shells that aren't named, such as most elements' outer s, or in no orbital, as between the atoms. Most metals' empty p shells aren't projected on, so their neighbours' counts and shares take in part of that weight.", "The empty d shell of Sr is projected on for the shares, and not for the counts.", "The d shell of Sr is wide enough to take in part of the neighbours' states, so its weight at the Fermi level can be too high.", "These states are calculated without spin–orbit coupling, which would split Ir 5d."], "values": {"filled_shells": {"Nb 4d": {"electrons_per_atom": 4.2, "centre_eV": -2.92, "lower_mark_eV": -5.0, "upper_mark_eV": -0.5}, "Ir 5d": {"electrons_per_atom": 8.1, "centre_eV": -3.26, "lower_mark_eV": -4.6, "upper_mark_eV": -1.9}, "Al 3p": {"electrons_per_atom": 2.2, "centre_eV": -3.61, "lower_mark_eV": -5.5, "upper_mark_eV": -0.9}}, "states_at_the_fermi_level_per_eV_per_atom": 0.83, "mean_states_per_eV_per_atom_in_ranges_from_the_fermi_level": {"−1.5 to 0 eV": 0.46, "−0.3 to 0 eV": 0.51, "0 to 0.3 eV": 1.22, "0 to 1.5 eV": 0.66}, "shares_at_the_fermi_level_percent": {"Nb 4d": 35, "Ir 5d": 22, "Sr 4d": 13, "Al 3p": 13, "the rest": 18}, "states_at_the_fermi_level_per_eV_per_atom_of_its_element": {"Sr 4d": 0.55, "Nb 4d": 1.46, "Ir 5d": 0.45, "Al 3p": 0.53}}, "structure": {"cell": {"a": 4.256, "c": 11.075}, "sites": [["Sr", "2a", 0, 0, 0], ["Nb", "2c", 0, 0.5, 0.25], ["Ir", "4e", 0, 0, 0.3817], ["Al", "2d", 0, 0.5, 0.75]], "relaxed_in": "r²SCAN", "starting_structure": "a calculated one from the Alexandria database"}, "ground_state": {"method": "r²SCAN", "program": "our DFT code", "energy_above_hull_meV_per_atom": 55, "magnetic_order": "none"}, "notes_on_the_results": {"notes": ["Within 1.5 eV of the Fermi level the density of states, per eV and atom and averaged over about 0.1 eV, is highest (1.40) at +0.10 eV. It stays above half of that from −0.08 to +0.33 eV. Within 1.5 eV of the Fermi level it is lowest (0.32) at −0.85 eV."]}, "run_times": {"this_property": ["Our DFT code, r²SCAN single point with density of states, 2 runs (5 atoms, 9×9×9 k-mesh, 17×17×17 k-mesh for the density of states): 82 to 84 s each on 4 vCPUs (AMD EPYC).", "Of these, the runs added for the analysis of the shells (methods run: r²SCAN) used 5.5 vCPU-minutes.", "Of these, the runs added for the analysis of the Fermi level (methods run: r²SCAN) used 5.6 vCPU-minutes.", "A calculation may also rest on runs that weren't added for it."]}}